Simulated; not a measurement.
{"formula": "Gd3N2S", "space_group": "P-3m1", "property": "Mössbauer parameters", "of": {"nucleus": "155Gd"}, "method": {"name": "r²SCAN", "program": "dft", "known_error": "In our tests its isomer shifts missed 17 measured ones by 0.02 mm/s on average, of a range of 0.7."}, "notes": ["The parameters are for atoms at rest. Velocities are for the γ ray of 86.5 keV. The coupling is eQVzz, for the ground level's tabulated quadrupole moment Q of +1270 mb (Stone, IAEA, INDC(NDS)-0833, 2021). A site's number counts its element's sites in the structure's order.", "The isomer shift is against a source in SmPd₃, from the density at the nucleus by a straight line that is fitted to the measured shifts of 17 sites. Thirteen of those sites are in closely related silicides, and none is in an oxide. In our tests on three metals, Vzz was 0.4 to 1.6 times the measured one.", "Spin–orbit coupling is left out, which can move the gradients at and beside Gd. In our tests it moved some heavy elements' by next to nothing, and Bi's in Bi₂Se₃ by over half.", "The gradients are those of the magnetic state, whose order, uneven filling of the orbitals or slight distortion can give a site a gradient or an asymmetry that the structure's symmetry forbids.", "A range runs over a site's atoms, which the magnetic state makes differ.", "The remaining notes are on the crystal's structure and ground state.", "r²SCAN can choose the wrong magnetic order in a metal."], "caution": "The crystal's structure or ground state is in some doubt; see the notes after the results.", "values": {"sites": {"Gd1": {"isomer_shift_mm_per_s": 0.51, "quadrupole_coupling_mm_per_s": 0.56, "Vzz_1e21_V_per_m2": 1.28, "asymmetry": 0, "Vzz_axis": "along c"}, "Gd2": {"isomer_shift_mm_per_s": 0.48, "quadrupole_coupling_mm_per_s": {"from": 0.61, "to": 0.83}, "Vzz_1e21_V_per_m2": {"from": 1.39, "to": 1.88}, "asymmetry": 0, "Vzz_axis": "along c"}}, "mean_isomer_shift_mm_per_s": 0.49}, "structure": {"cell": {"a": 3.614, "c": 9.218}, "sites": [["Gd", "1a", 0, 0, 0], ["Gd", "2d", "1/3", "2/3", 0.2965], ["N", "2d", "1/3", "2/3", 0.8402], ["S", "1b", 0, 0, 0.5]], "relaxed_in": "r²SCAN", "starting_structure": "a calculated one from the Open Quantum Materials Database"}, "ground_state": {"method": "r²SCAN", "program": "dft", "energy_above_hull_meV_per_atom": 0, "magnetic_order": "ferrimagnetic", "kind_of_order_is_decided_in_this_method": false}, "notes_on_the_results": {"notes": ["No hyperfine field is given, since in our tests at Eu and Gd its contact part was 3 to 8 times the whole measured field.", "The remaining notes are on the crystal's structure and ground state.", "The magnetic order is undecided, since the lowest states are too close to rank with confidence."]}, "run_times": {"this_property": ["r²SCAN single point with electric field gradients, 2 runs (6 atoms, spin-polarised): 64 s (1,944 k-points) and 2.2 min (3,888 k-points) on 16 vCPUs (Intel Xeon)."]}}